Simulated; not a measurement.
{"formula": "Rb3Na2US6", "space_group": "C2/m", "property": "Bader charges", "method": {"name": "r²SCAN+rVV10, with Bader's analysis of the density", "program": "our DFT code", "known_error": "In our tests on over 100 crystals, our DFT code's and VASP's mean charges of an element differed by 0.01 e in the median, and by about 0.3 e at most, in perchlorates, where our DFT code's match a calculation with all the electrons."}, "notes": ["A Bader charge is not an oxidation state: in a salt it's usually smaller, and in an alloy it also counts how the atoms share the space.", "Our own script averages the atoms' charges, and gives any maximum of the density on a bond between two like atoms of a non-metal or metalloid to those atoms.", "Electrons between the atoms, as in an electride, count as an atom's unless the density has a maximum there.", "The values leave out spin–orbit coupling.", "The remaining notes are on the crystal's structure and ground state.", "r²SCAN+rVV10 can give a metal moments that are too large, or that the real one lacks, and can choose the wrong order."], "structure": {"cell": {"a": 7.162, "b": 12.369, "c": 7.803, "beta": 107.19}, "sites": [["Rb", "2a", 0, 0, 0], ["Rb", "4g", 0, 0.3188, 0], ["Na", "4h", 0, 0.1652, 0.5], ["U", "2d", 0, 0.5, 0.5], ["S", "4i", 0.276, 0, 0.7025], ["S", "8j", 0.2128, 0.352, 0.6921]], "relaxed_in": "r²SCAN+rVV10", "starting_structure": "a calculated one from the Alexandria database"}, "values": {"mean_charges_e": {"Rb": 0.8, "Na": 0.86, "U": 2.22, "S": -1.06}, "mean_basin_volumes_Å3": {"Rb": 27.7, "Na": 9.6, "U": 17.3, "S": 35.1}}, "ground_state": {"method": "r²SCAN+rVV10", "program": "our DFT code", "energy_above_hull_meV_per_atom": 88, "magnetic_order": "ferromagnetic"}, "notes_on_the_results": {"notes": ["The remaining notes are on the crystal's structure and ground state.", "The ground state's Fermi level lies about 0.2 eV below a gap of about 1.1 eV, with 1 hole between them for every 12 atoms."]}, "run_times": {"this_property": ["Our DFT code, r²SCAN+rVV10 single point with Bader charges (12 atoms, 288 k-points, spin-polarised): 63 s on 16 vCPUs (Intel Xeon)."]}}